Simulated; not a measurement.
{"formula": "AlP", "space_group": "F-43m", "property": "relaxed structure and ground state", "method": {"name": "PBE0", "program": "dft", "in_general": "The crystal is relaxed with density functional theory in a plane-wave PAW code, using PBE0, a hybrid functional with a quarter of exact exchange, with spin. DFT starts from a learned potential's guess (PET-MAD or PET-OMat) where that lies near the starting structure, and from the starting structure too where the guess goes far. A few collinear magnetic orders are tried wherever a moment survives, and the relaxation keeps the starting symmetry unless such an order lowers it. All this is at 0 K, for perfectly ordered crystals, without zero-point energy, spin–orbit coupling, a Hubbard U or long-range dispersion forces. Here r²SCAN relaxes each crystal first and searches its magnetic orders. PBE0 then relaxes it again on a coarser k-mesh, and its energy is corrected to the usual mesh by the change that r²SCAN shows between the two. In HSE06, where we tested it, that leaves an error of about 2 meV per atom in an insulator, and up to 20 in a metal. Where both functionals give a crystal no moments and a gap of over 0.15 eV, and r²SCAN shows that the coarser mesh displaces its structure, that is corrected in the same way."}, "structure": {"cell": {"a": 5.476}, "sites": [["Al", "4a", 0, 0, 0], ["P", "4c", 0.25, 0.25, 0.25]], "relaxed_in": "PBE0", "starting_structure": "a measured one from the Crystallography Open Database", "before_relaxation": {"space_group": "F-43m", "cell": {"a": 5.451}, "sites": [["Al", "4a", 0, 0, 0], ["P", "4c", 0.25, 0.25, 0.25]]}}, "values": {"volume_Å3_per_atom": 20.53, "density_g_per_cm3": 2.34, "formation_energy_eV_per_atom": -0.754, "band_gap_eV": 2.96, "least_direct_gap_eV": 4.85, "magnetic_order": "none"}, "measured": ["Measured at an unlisted temperature: a = 5.451 Å (Wyckoff, Crystal Structures, volume 1, 1963; COD 9008831). That cell is probably in the old kX units, and so may be 0.2% too short. The relaxed volume is 1.4% larger."], "notes_on_the_results": {"notes": ["Relaxed AlP: space group F-43m, 2 atoms in the primitive cell, 20.53 Å³ per atom, 2.34 g/cm³", "Neighbours: Al has 4 P at 2.37 Å [AlP₄ tetrahedron]. P has 4 Al at 2.37 Å. The shortest Al–Al distance is 3.87 Å.", "Formation energy: −0.754 eV per atom, from fcc Al (space group Fm-3m) and black P (space group Cmce; measured enthalpies start from red P or else from white P, which lies higher).", "Magnetism: no moments.", "r²SCAN had relaxed the crystal to 20.56 Å³ per atom.", "Band gap (PBE0): 2.96 eV, indirect, from Γ to X. The least direct gap is 4.85 eV, at Γ. On this structure r²SCAN's gap is 1.92 eV, and its least direct gap is 3.92 eV."]}, "run_times": {"this_calculation": ["The learned potential PET-MAD, first guess at the structure, which DFT may not use (2 atoms): 13 s on 4 vCPUs (AMD EPYC).", "r²SCAN single point, 4 runs (2 atoms): from 1 s (1,024 k-points) to 5 s (6×6×6 k-mesh, spin-polarised) on 4 vCPUs (Intel Xeon), summing to 9 s.", "r²SCAN relaxation (2 atoms, 6×6×6 k-mesh, 4 steps): 4 s on 4 vCPUs (Intel Xeon).", "PBE0 relaxation (2 atoms, 5×5×5 k-mesh, 3 steps): 14 s on 16 vCPUs (Intel Xeon).", "r²SCAN single point with band energies, 4 runs (2 atoms, 6×6×6 k-mesh): from 1 s (bands at 68 k-points) to 3 s (bands at 27 k-points) on 4 vCPUs (Intel Xeon), summing to 6 s.", "PBE0 single point with band energies (2 atoms, 6×6×6 k-mesh, bands at 2 k-points): 3 s on 16 vCPUs (Intel Xeon).", "Together these used 6.7 vCPU-minutes."]}}